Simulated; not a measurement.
{"formula": "Lu", "space_group": "P6_3/mmc", "property": "the elastic constants, and the bulk, shear and Young's moduli", "method": {"name": "small strains, starting from the crystal as relaxed in LDA", "program": "our DFT code", "run_in": "LDA", "as_run": ["Our DFT code strained the relaxed crystal, in LDA."], "in_general": "The cell is strained slightly along each independent direction, its atoms are relaxed, and the elastic constants are read from the stresses, in the ground state's own method and magnetic order. The moduli are Hill's means for a dense polycrystal at 0 K. They say how a perfect crystal gives at first, and nothing of when it yields or breaks. Our DFT code, VASP or ABINIT gives the forces and stresses, and our own scripts fit the constants to them. Outside our DFT code they also relax the atoms, and they correct VASP's stress for its cutoff."}, "notes": ["Our DFT code strained the relaxed crystal, in LDA."], "structure": {"cell": {"a": 3.384, "c": 5.24}, "sites": [["Lu", "2c", "1/3", "2/3", 0.25]], "relaxed_in": "LDA", "starting_structure": "a measured one from the Crystallography Open Database"}, "values": {"bulk_modulus_in_GPa": 55, "shear_modulus_in_GPa": 38, "Young's_modulus_in_GPa": 92}, "notes_on_the_results": {"notes": ["Elastic constants in GPa (atoms relaxed under strains of about 2%, x along a and y in the plane of a and b): C₁₁ = 106, C₁₂ = 29.9, C₁₃ = 29.0, C₃₃ = 112, C₄₄ = 36.4.", "A polycrystal, by Hill's mean: bulk modulus 55.4 GPa, shear modulus 37.8 GPa, Young's modulus 92.5 GPa, Poisson's ratio 0.22."]}, "run_times": {"this_calculation": ["Our DFT code, LDA relaxation in a fixed cell for the elastic constants, 2 runs (2 atoms, 9,216 k-points, 1 step): 9 s each on 4 vCPUs (AMD EPYC).", "Our DFT code, LDA relaxation in a fixed cell for the elastic constants, 2 runs (2 atoms, 9,216 k-points, 3 steps): 49 to 67 s each on 16 vCPUs (AMD EPYC).", "Together these used 32 vCPU-minutes."]}}